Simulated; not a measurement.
{"formula": "Rb3AuBr6", "space_group": "Immm", "property": "Mössbauer parameters", "of": {"nucleus": "197Au"}, "method": {"name": "r²SCAN+rVV10", "program": "dft", "known_error": "Those of linear gold(I) were 11 to 38% too small, and those of square-planar gold(III) up to 1.9 mm/s off, most of all where the measured one is near zero."}, "notes": ["Spin–orbit coupling is left out, which can move the gradients at and beside Au. In our tests it moved some heavy elements' by next to nothing, and Bi's in Bi₂Se₃ by over half."], "caution": "The crystal's structure or ground state is in some doubt; see the notes after the results.", "structure": {"cell": {"a": 4.85, "b": 7.315, "c": 19.576}, "sites": [["Rb", "2a", 0, 0, 0], ["Rb", "4j", 0.5, 0, 0.3071], ["Au", "2c", 0.5, 0.5, 0], ["Br", "4i", 0, 0, 0.1908], ["Br", "8l", 0, 0.2365, 0.411]], "relaxed_in": "r²SCAN+rVV10", "starting_structure": "a calculated one from the Alexandria database"}, "values": {"sites": {"Au": {"isomer_shift_mm_per_s": null, "quadrupole_splitting_mm_per_s": 1.32, "Vzz_1e21_V_per_m2": 12.5, "asymmetry": 0.02, "Vzz_axis": "along a"}}}, "ground_state": {"method": "r²SCAN+rVV10", "program": "dft", "energy_above_hull_meV_per_atom": 23, "magnetic_order": "none"}, "notes_on_the_results": {"notes": ["The parameters are for atoms at rest. Velocities are for the γ ray of 77.3 keV. The splitting has the sign of eQVzz, for the ground level's tabulated quadrupole moment Q of +547 mb (Stone, IAEA, INDC(NDS)-0833, 2021).", "At Au the isomer shift comes out as +0.82 mm/s.", "By Löwdin's projections in the DFT code, Au's d orbitals hold 9.40 electrons, and dxy + dx²−y² − (dxz + dyz)/2 − dz² is −0.46, with z along the axis of Vzz. These counts move charge from anions to cations, so they compare only between sites with like neighbours, and to about 0.03 electron. A positive imbalance makes Vzz more positive, but uneven p orbitals, which aren't counted, often outweigh it.", "The isomer shift is against a source in Pt, from the density at the nucleus by a straight line that is fitted to the measured shifts of 12 sites. It misses those by nearly a fifth of their range, so the shift isn't given as a value.", "The remaining notes are on the crystal's structure and ground state.", "The crystal's relaxation began in space group P2_1/c with 20 atoms in the primitive cell, and ended within 0.03 Å of the higher symmetry of space group Immm.", "Learned potentials relaxed some other structures of this formula and put them higher, and DFT didn't calculate them, so one may still be lower.", "In our tests on compounds of Rh, Ir, Pd, Pt or Au with oxygen or a halogen, so narrow a gap in r²SCAN+rVV10 was typically 45 to 65% narrower than HSE06's, which may itself be too wide."]}, "run_times": {"this_property": ["r²SCAN+rVV10 single point with electric field gradients (10 atoms, 135 k-points): 46 s on 4 vCPUs (Intel Xeon).", "r²SCAN+rVV10 single point (10 atoms, 135 k-points): 38 s on 4 vCPUs (Intel Xeon).", "Together these used 5.6 vCPU-minutes."]}}